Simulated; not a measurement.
{"material": "amorphous SiO₂/largely crystalline HfO₂ with an oxide layer of 50% In and 50% La, at 10.9×10¹⁴ cations/cm²", "family": "thinner and thicker dipole layers between amorphous silica and largely crystalline hafnia", "design": {"dopant": "In", "codopant": "La", "share": 50, "cations": 12}, "added_cations_1e14_per_cm2": {"In": 5.44, "La": 5.44}, "method": "Learned potentials made this structure. NEP89 quenched the two films, and PET-MAD relaxed them, and then, with every mass set to 25 u, melted the middle of the stack at 5000 K, held it at 3200 K for 4.5 ps, cooled it to 1400 K in 9 ps and then to 100 K, and relaxed it. r²SCAN at 500 eV (PAW, Γ point, dipole correction) then relaxed it for up to 12 steps, towards 0.12 eV/Å. Atoms tagged 0 stayed where the potentials put them, and those tagged 2 moved as one body. The undoped stacks' and crystalline oxides' values were calculated beforehand in the DFT code, with the same PAW files. A threshold shift is the vacuum step of a blank, which is the same stack with a layer of HfO₂, less this stack's. The blank's layer has as many cations as this one. What HSE06 adds to the blank is taken from a blank with eight. No cell was tested for whether bonds still join the silica to the hafnia.", "check_against_measurements": "At this dose the method failed its check. With La, Al and Y, mean shifts from the blank were 0.37 V off, where predicting no shift gives 0.29, though the three came out in the measured order. From the stack with no layer, which wasn't the check's zero, they were 0.20 V off. The measured values were interpolated or scaled from other doses, and the other elements and quantities are unchecked at this one. No measured shift was compared for In. Measured with La alone, in other stacks: −55 mV for each 10¹⁴/cm² (Suarez-Segovia et al., IEEE Electron Device Letters), and −0.35 V from a cap of unknown dose (Sato et al., VLSI Symposium 2008).", "limits": "There is no silicon channel, gate metal or fixed charge, and the layer was put at the interface by hand. The potentials have no explicit long-range electrostatics. PET-MAD's energies favour large dipoles more than r²SCAN's do, so it probably exaggerates differences between layers. The slab's free faces can set its gap. The melt's height is fixed by an assumed volume for each oxide, which the added thickness mostly repeats.", "note": "This is one small glass. Its step scatters from glass to glass by 0.6 to 1.2 V, depending on the layer, so only the mean of many is a prediction. A state's shares are as the DFT code divides it among the atoms, and another division would give other shares.", "zero_of_the_shifts": "The blank only adds HfO₂ to HfO₂, which should shift nothing, yet its vacuum step lies 0.41 ± 0.05 V from that of the stack with no layer, for an unknown cause. So the zero of these shifts is unsure by about that much, and those from the blank were mostly more negative than the measured ones.", "threshold_shift_of_all_cells_V": {"mean": -0.712, "standard_error": 0.066, "cells": 126, "mean_from_the_stack_with_no_layer": -0.309}, "r2SCAN": {"vacuum_step_hafnia_less_silica_eV": -0.906, "slab_gap_eV": 3.127, "highest_filled_state_shares": {"Si": 0.0, "O": 0.94, "Hf": 0.02, "La": 0.02, "In": 0.01}, "lowest_empty_state_shares": {"Si": 0.03, "O": 0.57, "Hf": 0.01, "La": 0.06, "In": 0.33}, "threshold_shift_V": -0.757, "largest_force_left_eV_per_angstrom": 0.09, "dopants": {"In": {"effective_coordination_number": 4.56, "oxygen_bond_angstrom": 2.113, "share_of_its_oxygens_on_Si": 0.32, "share_of_its_oxygens_on_Hf": 0.36}, "La": {"effective_coordination_number": 5.48, "oxygen_bond_angstrom": 2.444, "share_of_its_oxygens_on_Si": 0.35, "share_of_its_oxygens_on_Hf": 0.43}}, "Si_O_Si_bridges": 42, "oxygens_on_one_Si": 12, "O_O_bonds": 0}, "structure_from_the_learned_potentials": {"cell_angstrom": [10.5, 10.5, 31.0], "elements": "Si O O Si O O O O O O O O O O Si O O O O Si O Si O Si O O O Si O O Si O Si Si O O O O O Si O O Si Si Si Si Si O O O O O O Si Si O O O Si Si Si Si O O O O O O Si Si O O O O O Hf O O Hf Hf O O O Hf Hf O Hf O Hf O O Hf O O O O O O O O O O Hf Hf O Hf O Hf Hf Hf O O Hf O O O O O O O O Hf O O O O O O Hf O O Hf O Hf Hf O Hf O Hf Hf Hf O O O O La O O O O O O In O In O In O La O O In O La La In O O In O O O La La", "tags": "011000001100101101111111010100100110011011101011111001101100001100000110122221121212221222111222221221211121111121112211121121211222111122212122111111111111111111111111111111", "positions_angstrom": [[5.218, 5.362, 8.133], [1.582, 6.574, 12.012], [8.321, 4.191, 9.886], [4.324, 3.213, 6.244], [1.137, 1.319, 6.06], [6.629, 0.207, 6.262], [0.399, 10.289, 8.214], [4.559, 6.758, 7.574], [3.183, 2.806, 10.233], [8.374, 9.536, 15.386], [2.836, 3.386, 5.602], [2.194, 7.564, 6.79], [0.76, 8.363, 10.221], [7.838, 1.337, 8.38], [2.062, 3.687, 9.31], [9.918, 6.196, 10.26], [4.456, 1.588, 6.373], [4.917, 5.785, 15.031], [5.607, 8.359, 9.648], [8.145, 3.114, 14.056], [5.598, 5.764, 9.743], [4.592, 9.612, 9.487], [3.983, 10.216, 10.841], [7.659, 3.148, 10.949], [0.028, 6.51, 5.642], [8.012, 1.478, 14.121], [10.154, 7.907, 7.795], [0.241, 7.18, 11.281], [5.563, 3.87, 5.368], [4.366, 4.037, 7.667], [7.405, 8.683, 16.353], [4.326, 9.26, 6.421], [7.028, 4.199, 6.07], [9.705, 4.872, 9.331], [10.036, 7.847, 12.525], [3.38, 8.829, 8.786], [7.637, 2.713, 6.278], [6.838, 10.348, 10.632], [7.866, 3.588, 12.5], [1.472, 2.885, 6.338], [2.685, 5.183, 9.335], [10.336, 0.234, 14.258], [7.022, 9.336, 11.902], [0.607, 7.782, 6.472], [4.496, 2.911, 11.259], [0.201, 0.11, 6.593], [8.752, 0.041, 14.14], [4.136, 4.183, 12.214], [8.772, 7.433, 19.924], [6.02, 3.016, 10.631], [7.086, 7.723, 11.53], [1.792, 2.91, 7.93], [9.182, 0.542, 6.281], [5.814, 7.137, 10.656], [8.095, 0.505, 9.776], [9.522, 5.233, 7.691], [8.474, 1.739, 10.767], [3.199, 10.284, 13.496], [10.381, 8.952, 9.027], [7.81, 1.194, 6.778], [5.103, 0.162, 6.814], [3.623, 8.076, 7.36], [0.473, 3.893, 9.756], [9.015, 9.662, 9.651], [5.194, 0.178, 8.422], [0.514, 9.245, 5.757], [6.644, 5.122, 7.365], [0.252, 3.848, 5.865], [9.777, 5.136, 6.104], [4.286, 0.077, 12.392], [4.681, 7.021, 11.854], [8.309, 4.967, 5.382], [8.825, 2.177, 19.632], [5.438, 8.493, 23.807], [5.439, 5.774, 23.623], [1.941, 7.028, 25.205], [1.94, 5.775, 23.623], [5.03, 1.722, 16.058], [8.99, 6.005, 21.585], [5.436, 1.773, 25.196], [7.114, 9.84, 22.016], [3.686, 0.48, 25.561], [3.756, 9.819, 21.879], [7.187, 9.611, 24.093], [0.188, 4.366, 24.11], [1.935, 3.248, 23.814], [6.522, 2.97, 16.848], [7.184, 2.92, 25.63], [8.934, 1.773, 25.199], [8.937, 3.251, 23.818], [3.209, 8.146, 15.034], [7.518, 0.736, 18.712], [7.097, 1.886, 21.342], [7.187, 8.175, 25.627], [1.931, 0.525, 23.61], [8.942, 5.779, 23.629], [8.934, 0.526, 23.61], [1.94, 8.495, 23.806], [0.156, 4.703, 22.041], [0.185, 2.92, 25.632], [5.436, 0.522, 23.609], [1.92, 7.33, 19.95], [3.687, 4.363, 24.103], [1.972, 0.667, 21.467], [1.907, 9.864, 19.952], [5.338, 5.938, 21.516], [3.689, 8.177, 25.626], [3.577, 8.468, 20.104], [7.244, 3.68, 20.008], [1.923, 5.806, 21.481], [1.865, 4.572, 19.894], [3.674, 4.654, 22.015], [5.438, 7.027, 25.206], [7.278, 4.572, 17.956], [9.013, 4.824, 19.914], [7.8, 7.157, 16.779], [7.184, 0.478, 25.566], [3.691, 5.732, 25.578], [5.778, 10.178, 19.846], [3.615, 8.257, 17.979], [8.77, 10.078, 19.975], [3.688, 9.611, 24.089], [7.24, 4.576, 21.894], [5.487, 7.476, 19.829], [7.188, 5.732, 25.583], [4.695, 4.13, 17.13], [8.938, 8.498, 23.815], [0.394, 1.906, 21.178], [9.1, 0.954, 21.462], [5.438, 3.247, 23.811], [0.196, 5.732, 25.586], [1.934, 1.773, 25.198], [7.158, 9.478, 17.75], [5.423, 0.739, 21.511], [7.127, 8.558, 20.44], [0.162, 7.191, 21.666], [0.189, 9.613, 24.091], [0.183, 0.478, 25.566], [8.94, 7.03, 25.211], [0.224, 8.516, 20.164], [7.187, 4.365, 24.108], [8.072, 1.639, 17.056], [3.685, 2.921, 25.627], [0.192, 8.176, 25.625], [7.123, 7.103, 21.819], [5.496, 6.259, 17.366], [1.903, 3.414, 15.36], [5.934, 8.505, 15.636], [5.607, 9.572, 12.778], [6.908, 3.653, 14.97], [9.582, 3.55, 14.661], [0.756, 6.925, 15.527], [3.185, 5.728, 11.209], [8.242, 9.781, 12.802], [9.145, 6.204, 18.087], [5.444, 4.706, 19.917], [0.46, 4.91, 15.529], [3.687, 7.118, 21.612], [4.153, 3.627, 14.742], [0.017, 7.959, 18.197], [6.125, 2.234, 18.836], [0.153, 3.422, 19.417], [0.121, 9.945, 21.898], [4.061, 10.088, 16.157], [3.547, 3.235, 19.083], [4.855, 7.527, 14.005], [1.731, 10.076, 16.3], [3.683, 1.729, 20.97], [1.729, 8.024, 17.051], [4.602, 1.688, 12.36], [10.341, 4.629, 17.507], [1.468, 2.221, 18.27], [0.522, 1.664, 16.247], [1.183, 8.76, 13.913]]}, "structure_after_r2SCAN": {"cell_angstrom": [10.5, 10.5, 31.0], "elements": "Si O O Si O O O O O O O O O O Si O O O O Si O Si O Si O O O Si O O Si O Si Si O O O O O Si O O Si Si Si Si Si O O O O O O Si Si O O O Si Si Si Si O O O O O O Si Si O O O O O Hf O O Hf Hf O O O Hf Hf O Hf O Hf O O Hf O O O O O O O O O O Hf Hf O Hf O Hf Hf Hf O O Hf O O O O O O O O Hf O O O O O O Hf O O Hf O Hf Hf O Hf O Hf Hf Hf O O O O La O O O O O O In O In O In O La O O In O La La In O O In O O O La La", "tags": "011000001100101101111111010100100110011011101011111001101100001100000110122221121212221222111222221221211121111121112211121121211222111122212122111111111111111111111111111111", "positions_angstrom": [[5.218, 5.362, 8.133], [1.46, 6.494, 11.992], [8.289, 4.137, 9.767], [4.324, 3.213, 6.244], [1.137, 1.319, 6.06], [6.629, 0.207, 6.262], [0.399, 10.289, 8.214], [4.559, 6.758, 7.574], [3.141, 2.817, 10.189], [8.244, 9.574, 15.263], [2.836, 3.386, 5.602], [2.194, 7.564, 6.79], [0.741, 8.325, 10.216], [7.838, 1.337, 8.38], [2.028, 3.705, 9.293], [9.822, 6.184, 10.22], [4.456, 1.588, 6.373], [4.758, 5.781, 14.863], [5.61, 8.361, 9.585], [7.999, 3.129, 13.891], [5.581, 5.756, 9.728], [4.591, 9.62, 9.475], [3.936, 10.24, 10.797], [7.603, 3.131, 10.836], [0.028, 6.51, 5.642], [7.84, 1.494, 13.941], [10.154, 7.907, 7.795], [0.15, 7.137, 11.25], [5.563, 3.87, 5.368], [4.366, 4.037, 7.667], [7.289, 8.651, 16.183], [4.326, 9.26, 6.421], [7.028, 4.199, 6.07], [9.676, 4.852, 9.307], [9.914, 7.83, 12.452], [3.38, 8.829, 8.786], [7.637, 2.713, 6.278], [6.779, 10.336, 10.557], [7.757, 3.652, 12.355], [1.472, 2.885, 6.338], [2.637, 5.204, 9.264], [10.194, 0.3, 14.108], [6.93, 9.344, 11.847], [0.607, 7.782, 6.472], [4.489, 2.944, 11.15], [0.201, 0.11, 6.593], [8.616, 0.081, 14.022], [4.154, 4.239, 12.078], [8.596, 7.415, 19.63], [5.982, 2.997, 10.465], [6.977, 7.718, 11.539], [1.792, 2.91, 7.93], [9.182, 0.542, 6.281], [5.747, 7.145, 10.61], [8.076, 0.486, 9.764], [9.522, 5.233, 7.691], [8.431, 1.719, 10.76], [3.107, 10.449, 13.409], [10.381, 8.952, 9.027], [7.81, 1.194, 6.778], [5.103, 0.162, 6.814], [3.623, 8.076, 7.36], [0.448, 3.897, 9.754], [9.009, 9.654, 9.646], [5.194, 0.178, 8.422], [0.514, 9.245, 5.757], [6.644, 5.122, 7.365], [0.252, 3.848, 5.865], [9.777, 5.136, 6.104], [4.238, 0.154, 12.333], [4.543, 7.096, 11.726], [8.309, 4.967, 5.382], [8.657, 2.169, 19.338], [5.25, 8.48, 23.495], [5.251, 5.762, 23.31], [1.754, 7.016, 24.892], [1.752, 5.762, 23.31], [4.837, 1.734, 15.789], [8.81, 6.003, 21.284], [5.248, 1.76, 24.884], [6.922, 9.823, 21.703], [3.498, 0.468, 25.248], [3.57, 9.812, 21.575], [6.999, 9.598, 23.781], [0.0, 4.353, 23.798], [1.748, 3.236, 23.502], [6.333, 2.942, 16.613], [6.997, 2.908, 25.318], [8.747, 1.761, 24.886], [8.75, 3.239, 23.505], [3.1, 8.187, 14.76], [7.338, 0.72, 18.479], [6.931, 1.854, 21.028], [6.999, 8.162, 25.314], [1.744, 0.512, 23.297], [8.754, 5.767, 23.317], [8.747, 0.514, 23.298], [1.752, 8.483, 23.494], [-0.025, 4.694, 21.722], [-0.002, 2.907, 25.32], [5.248, 0.51, 23.296], [1.745, 7.337, 19.649], [3.5, 4.35, 23.791], [1.794, 0.66, 21.164], [1.725, 9.861, 19.644], [5.158, 5.949, 21.216], [3.502, 8.164, 25.313], [3.405, 8.474, 19.825], [7.074, 3.67, 19.729], [1.744, 5.82, 21.175], [1.686, 4.61, 19.582], [3.495, 4.648, 21.688], [5.251, 7.014, 24.893], [7.133, 4.537, 17.69], [8.84, 4.809, 19.626], [7.672, 7.098, 16.492], [6.997, 0.466, 25.253], [3.503, 5.719, 25.265], [5.575, 10.167, 19.55], [3.474, 8.248, 17.712], [8.633, 10.066, 19.71], [3.501, 9.599, 23.777], [7.059, 4.56, 21.596], [5.302, 7.462, 19.553], [7.001, 5.719, 25.271], [4.525, 4.104, 16.901], [8.751, 8.485, 23.503], [0.216, 1.902, 20.905], [8.935, 0.939, 21.186], [5.25, 3.235, 23.499], [0.008, 5.72, 25.274], [1.747, 1.76, 24.885], [7.069, 9.353, 17.632], [5.243, 0.725, 21.217], [6.954, 8.543, 20.12], [-0.024, 7.191, 21.365], [0.002, 9.601, 23.779], [-0.005, 0.466, 25.254], [8.753, 7.018, 24.899], [0.034, 8.517, 19.87], [7.0, 4.353, 23.796], [7.83, 1.559, 16.796], [3.498, 2.908, 25.314], [0.005, 8.164, 25.313], [6.946, 7.098, 21.517], [5.347, 6.233, 17.164], [1.742, 3.409, 15.12], [5.816, 8.519, 15.471], [5.53, 9.632, 12.72], [6.757, 3.677, 14.776], [9.445, 3.535, 14.474], [0.704, 6.904, 15.289], [3.087, 5.748, 11.148], [8.179, 9.78, 12.691], [8.991, 6.154, 17.812], [5.291, 4.732, 19.608], [0.315, 4.915, 15.268], [3.503, 7.125, 21.332], [3.97, 3.633, 14.538], [-0.172, 7.946, 17.912], [5.931, 2.218, 18.587], [-0.005, 3.417, 19.174], [-0.043, 9.936, 21.604], [3.909, 10.096, 15.91], [3.397, 3.256, 18.861], [4.785, 7.513, 13.86], [1.56, 10.042, 16.069], [3.505, 1.718, 20.699], [1.58, 8.008, 16.847], [4.61, 1.747, 12.268], [10.205, 4.592, 17.239], [1.341, 2.19, 18.075], [0.39, 1.668, 16.06], [1.068, 8.832, 13.756]]}, "run_times": ["melt and quench of 2 cells with the learned potential PET-MAD, 64 runs (174 atoms): 2,218 to 4,965 s each on 4 vCPUs (AMD EPYC, Intel Xeon).", "r²SCAN relaxation, 128 runs (174 atoms): 149 to 1,180 s each on 16 vCPUs (AMD EPYC, Intel Xeon).", "HSE06 single point, 4 runs (174 atoms): 470 to 795 s each on 16 vCPUs (AMD EPYC, Intel Xeon)."]}